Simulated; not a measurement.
{"formula": "HoN", "space_group": "Fm-3m", "property": "an insulator's quasiparticle gap, as photoemission measures it", "method": {"name": "G₀W₀, starting from the crystal as relaxed in r²SCAN", "program": "dft", "settings": {"start": "HSE06"}, "as_run": ["G₀W₀ from HSE06, by the DFT code, on the structure that r²SCAN relaxed in the DFT code, with the screening's full dependence on frequency and without spin–orbit coupling or phonons."], "by_quantity": ["band gap, least direct gap: G₀W₀ from HSE06"], "in_general": "One step of many-body perturbation theory corrects a starting functional's band edges for screened exchange and correlation. Excitons, phonons and spin–orbit coupling, which usually lower absorption edges, are left out. Started from r²SCAN it averaged 0.1 eV above 24 simple solids' measured gaps, and started from HSE06 0.3, scattering by 0.2. From r²SCAN, shallow filled d levels left gaps too narrow, by 1.4 eV in CuCl and 0.5 in ZnO, probably partly because our basis is incomplete. The DFT code calculates the quasiparticle levels. Our own scripts extrapolate them in plane waves and k-points, interpolate the corrections onto the crystal's denser bands, and for heavy atoms may estimate spin–orbit coupling from its effect in r²SCAN.", "caveats": ["Our PAW files hold the 4f electrons of Ho in the core, as those of a trivalent ion, so its 4f moments and levels are left out unless a method treats that shell by name."]}, "notes": ["G₀W₀ from HSE06, by the DFT code, on the structure that r²SCAN relaxed in the DFT code, with the screening's full dependence on frequency and without spin–orbit coupling or phonons.", "The 4f electrons of Ho are held in the core, so this is the gap between the other bands, and any 4f level inside it is missed. There is no harder PAW file with that core, so every run has the usual one for Ho."], "structure": {"cell": {"a": 4.85}, "sites": [["Ho", "4a", 0, 0, 0], ["N", "4b", 0.5, 0.5, 0.5]], "relaxed_in": "r²SCAN", "starting_structure": "a measured one from the Crystallography Open Database"}, "values": {"band_gap_by_G₀W₀_from_HSE06_in_eV": 1.22, "least_direct_gap_by_G₀W₀_from_HSE06_in_eV": 1.68, "excess_of_the_least_direct_gap_over_the_band_gap_by_G₀W₀_from_HSE06_in_eV": 0.46}, "notes_on_the_results": {"notes": ["Band gap by G₀W₀: 1.22 eV, indirect, from Γ to X. The least direct gap is 1.68 eV, at X.", "In HSE06, G₀W₀'s two edge states lie 0.89 eV apart. With bare exact exchange in place of HSE06's exchange and correlation they would lie 7.0 eV apart, so screening takes back 5.8 eV. The quasiparticles' weights Z are 0.77 at the top and 0.82 at the bottom.", "Convergence: 512 k-points, with the screening and the empty bands cut off at 100 eV, give an unconverged 0.73 eV. Extrapolating the mesh, from 216 and 512 points, changes that by +0.04 eV. Extrapolating the basis, by runs with harder PAW files and cutoffs of up to 600 eV on a coarser mesh, changes it by +0.45 eV. The numerical error is about ±0.06 eV, mostly from the basis."], "on_the_method": {"caveats": ["The numerical error is about ±0.06 eV, mostly from the basis."], "uncertainty_of_the_calculation": {"band gap": "0.06 eV"}}}, "run_times": {"this_calculation": ["G₀W₀@HSE06 quasiparticle energies with their ground state, 3 runs (2 atoms, 73 bands, 100 eV screening cutoff): from 5 s (16 k-points) to 66 s (8×8×8 k-mesh) on 4 vCPUs (AMD EPYC), summing to 97 s.", "G₀W₀@HSE06 quasiparticle energies with their ground state, 3 runs (2 atoms, 16 k-points): from 21 s (280 bands, 260 eV screening cutoff) to 44 s (960 bands, 600 eV screening cutoff) on 16 vCPUs (Intel Xeon), summing to 89 s.", "r²SCAN single point with band energies (2 atoms, 9×9×9 k-mesh, bands at 13 k-points): 1 s on 4 vCPUs (AMD EPYC).", "Together these used 30 vCPU-minutes."]}}